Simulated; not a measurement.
{"formula": "SrIr2In3", "space_group": "Cmcm", "property": "Bader charges", "method": {"name": "r²SCAN, with Bader's analysis of the density", "program": "our DFT code", "known_error": "In our tests on over 100 crystals, our DFT code's and VASP's mean charges of an element differed by 0.01 e in the median, and by about 0.3 e at most, in perchlorates, where our DFT code's match a calculation with all the electrons."}, "notes": ["Sites are numbered by element in the order of the structure's list, and are given only where an element's atoms differ by 0.05 e or more.", "A Bader charge is not an oxidation state: in a salt it's usually smaller, and in an alloy it also counts how the atoms share the space.", "Our own script averages the atoms' charges, and gives any maximum of the density on a bond between two like atoms of a non-metal or metalloid to those atoms.", "Electrons between the atoms, as in an electride, count as an atom's unless the density has a maximum there.", "The values leave out spin–orbit coupling."], "values": {"mean_charges_e": {"Sr": 1.36, "Ir": -1.19, "In": 0.34}, "charges_of_unlike_sites_e": {"In1": 0.48, "In2": 0.26}, "mean_basin_volumes_Å3": {"Sr": 20.0, "Ir": 24.8, "In": 21.3}}, "structure": {"cell": {"a": 10.259, "b": 8.736, "c": 5.951}, "sites": [["Sr", "4c", 0, 0.1266, 0.25], ["Ir", "8e", 0.2804, 0, 0], ["In", "4c", 0, 0.506, 0.25], ["In", "8g", 0.1815, 0.7715, 0.25]], "relaxed_in": "r²SCAN", "starting_structure": "a calculated one from the Alexandria database"}, "ground_state": {"method": "r²SCAN", "program": "our DFT code", "energy_above_hull_meV_per_atom": 27, "magnetic_order": "none"}, "run_times": {"this_property": ["Our DFT code, r²SCAN single point with Bader charges (12 atoms, 336 k-points): 13 s on 16 vCPUs (AMD EPYC)."]}}